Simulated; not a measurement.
{"formula": "Ca2Zn5Ga3", "space_group": "Ibam", "property": "Bader charges", "method": {"name": "r²SCAN, with Bader's analysis of the density", "program": "our DFT code", "known_error": "In our tests on over 100 crystals, our DFT code's and VASP's mean charges of an element differed by 0.01 e in the median, and by about 0.3 e at most, in perchlorates, where our DFT code's match a calculation with all the electrons."}, "notes": ["Sites are numbered by element in the order of the structure's list, and are given only where an element's atoms differ by 0.05 e or more.", "A Bader charge is not an oxidation state: in a salt it's usually smaller, and in an alloy it also counts how the atoms share the space.", "Our own script averages the atoms' charges, and gives any maximum of the density on a bond between two like atoms of a non-metal or metalloid to those atoms.", "Electrons between the atoms, as in an electride, count as an atom's unless the density has a maximum there."], "values": {"mean_charges_e": {"Ca": 1.4, "Zn": -0.27, "Ga": -0.48}, "charges_of_unlike_sites_e": {"Zn1": -0.15, "Zn2": -0.16, "Zn3": -0.43, "Ga1": -0.3, "Ga2": -0.58}, "mean_basin_volumes_Å3": {"Ca": 14.4, "Zn": 18.6, "Ga": 21.6}}, "structure": {"cell": {"a": 10.743, "b": 11.778, "c": 5.907}, "sites": [["Ca", "8j", 0.2501, 0.3757, 0], ["Zn", "4a", 0, 0, 0.25], ["Zn", "8g", 0, 0.2504, 0.25], ["Zn", "8j", 0.1353, 0.6253, 0], ["Ga", "4b", 0.5, 0, 0.25], ["Ga", "8j", 0.1355, 0.1268, 0]], "relaxed_in": "r²SCAN", "starting_structure": "a calculated one from the Alexandria database"}, "ground_state": {"method": "r²SCAN", "program": "our DFT code", "energy_above_hull_meV_per_atom": 18, "magnetic_order": "none"}, "run_times": {"this_property": ["Our DFT code, r²SCAN single point with Bader charges (20 atoms, 288 k-points): 28 s on 16 vCPUs (AMD EPYC)."]}}